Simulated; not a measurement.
{"formula": "Ag2CdSiO4", "space_group": "I-4", "property": "infrared spectrum", "method": {"name": "r²SCAN, from the harmonic vibrations at Γ and the Born charges", "program": "dft", "known_error": "In our tests of r²SCAN on 200 measured infrared and Raman lines of 41 crystals, half of the frequencies were within 1.6% and nine in ten within 7%, soft ones worst, but no intensity was compared with a measurement."}, "notes": ["By symmetry, the optical modes are 3A, seen in Raman spectra alone; and 6B + 6E, seen in both Raman and infrared spectra.", "Only a few kinds of bond are examined in naming a mode's motion, so it may also stretch others.", "The lines are at their harmonic, transverse frequencies. Stability away from Γ wasn't calculated. Intensities are areas, averaged over directions and for a mole of the formula as it's written. A relative one has the largest as 100, and is null where symmetry forbids the line. Brackets give the direction of the field that is absorbed. Only the main shares of the kinetic energy are given.", "The remaining notes are on the crystal's structure and ground state.", "r²SCAN puts Cu's and Ag's filled d levels too high, so such a compound's gap is typically 0.8 to 1.5 eV too narrow, and can close."], "caution": "Some of these results are doubtful; see the notes after them.", "values": {"infrared_active_lines": 12, "strongest_line_cm-1": null}, "structure": {"cell": {"a": 5.837, "c": 6.243}, "sites": [["Ag", "2a", 0, 0, 0], ["Ag", "2c", 0, 0.5, 0.25], ["Cd", "2b", 0, 0, 0.5], ["Si", "2d", 0, 0.5, 0.75], ["O", "8g", 0.1512, 0.3277, 0.5978]], "relaxed_in": "r²SCAN", "starting_structure": "a calculated one from the Alexandria database"}, "ground_state": {"method": "r²SCAN", "program": "dft", "energy_above_hull_meV_per_atom": 73, "magnetic_order": "none"}, "notes_on_the_results": {"notes": ["In r²SCAN the gap is only 0.25 eV, under the 0.3 eV that we ask of an infrared spectrum. So the spectrum's numbers are only as calculated, and none but the number of lines counts as a value.", "The Born charges, as means over directions and each element's atoms, are 1.33 for Ag, 2.42 for Cd, 3.03 for Si and −2.02 for O. A line's dipole needn't follow from the mean Born charges, since their principal values run from 0.55 to 1.79 for Ag and from −2.54 to −1.66 for O."]}, "run_times": {"this_property": ["r²SCAN DFPT Γ-point phonons, permittivity and Born charges with their ground state (8 atoms, 6×6×6 k-mesh, further k-points of its own for the field's response): 36 s on 16 vCPUs (AMD EPYC).", "r²SCAN DFPT Γ-point phonons with their ground state (8 atoms, 864 k-points): 39 s on 16 vCPUs (AMD EPYC).", "Together these used 20 vCPU-minutes."]}}